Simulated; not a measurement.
{"formula": "La3ZrIn12", "space_group": "P4/mmm", "property": "electric field gradients and quadrupole couplings", "method": {"name": "r²SCAN", "program": "dft", "known_error": "In our tests on 74 crystals, 83 quadrupole couplings of various elements lay typically 10% from the measured ones, and within 25% four times in five, though small ones can be far off."}, "notes": ["The gradients are for atoms at rest. Vzz is the tensor's principal value of largest size. A coupling is the size of eQVzz/h, for the isotope's tabulated quadrupole moment Q (Stone, IAEA, INDC(NDS)-0833, 2021). A site's number counts its element's sites in the structure's order.", "Spin–orbit coupling is left out, which can move the gradients at and beside In. In our tests it moved some heavy elements' by next to nothing, and Bi's in Bi₂Se₃ by over half."], "caution": "Some of these results are doubtful; see the notes after them.", "values": {"sites": {"La1": {"Vzz_1e21_V_per_m2": 2.01, "asymmetry": 0.0, "isotope": "139La", "quadrupole_coupling_size_MHz": 10.0, "highest_NQR_line_MHz": 2.15}, "La2": {"Vzz_1e21_V_per_m2": 2.77, "asymmetry": 0.0, "isotope": "139La", "quadrupole_coupling_size_MHz": 13.8, "highest_NQR_line_MHz": 2.96}, "Zr": {"Vzz_1e21_V_per_m2": -4.75, "asymmetry": 0.0, "isotope": "91Zr", "quadrupole_coupling_size_MHz": 20.2, "highest_NQR_line_MHz": 6.07}, "In1": {"Vzz_1e21_V_per_m2": 12.7, "asymmetry": 0.0, "Vzz_axis": "along c", "isotope": "115In", "quadrupole_coupling_size_MHz": 237, "highest_NQR_line_MHz": 39.5}, "In2": {"Vzz_1e21_V_per_m2": 11.0, "asymmetry": 0.0, "Vzz_axis": "along c", "isotope": "115In", "quadrupole_coupling_size_MHz": 206, "highest_NQR_line_MHz": 34.3}, "In3": {"Vzz_1e21_V_per_m2": 11.8, "asymmetry": 0.0, "Vzz_axis": "along c", "isotope": "115In", "quadrupole_coupling_size_MHz": 220, "highest_NQR_line_MHz": 36.7}, "In4": {"Vzz_1e21_V_per_m2": 10.9, "asymmetry": 0.11, "Vzz_axis": "at right angles to c", "isotope": "115In", "quadrupole_coupling_size_MHz": 204, "highest_NQR_line_MHz": 33.9}, "In5": {"Vzz_1e21_V_per_m2": 13.1, "asymmetry": 0.02, "Vzz_axis": "at right angles to c", "isotope": "115In", "quadrupole_coupling_size_MHz": 244, "highest_NQR_line_MHz": 40.6}}}, "structure": {"cell": {"a": 4.696, "c": 18.772}, "sites": [["La", "1a", 0, 0, 0], ["La", "2g", 0, 0, 0.2599], ["Zr", "1b", 0, 0, 0.5], ["In", "1c", 0.5, 0.5, 0], ["In", "1d", 0.5, 0.5, 0.5], ["In", "2h", 0.5, 0.5, 0.254], ["In", "4i", 0, 0.5, 0.1292], ["In", "4i", 0, 0.5, 0.3861]], "relaxed_in": "r²SCAN", "starting_structure": "a calculated one from the Alexandria database"}, "ground_state": {"method": "r²SCAN", "program": "dft", "energy_above_hull_meV_per_atom": 17, "magnetic_order": "none"}, "notes_on_the_results": {"notes": ["At In2, a coarser mesh of k-points changes the gradient by 7%.", "At In4, a coarser mesh of k-points changes the gradient by 6%.", "By Löwdin's projections, In1's p orbital along the axis of Vzz holds 0.52 electrons, and the two across it 0.68 each on average; In3's p orbital along the axis of Vzz holds 0.54 electrons, and the two across it 0.68 each on average; In5's p orbital along the axis of Vzz holds 0.54 electrons, and the two across it 0.72 each on average. These counts move charge from anions to cations, so they compare only between sites with like neighbours, and to about 0.03 electron. In our tests an imbalance of under 0.2 electron followed the gradient poorly.", "At La1, La2 and Zr, a coarser mesh of k-points may change the gradient by up to a quarter, or by 0.04 × 10²¹ V/m² where it is small."]}, "run_times": {"this_property": ["r²SCAN single point with electric field gradients, 2 runs (16 atoms): 15 s (256 k-points) and 17 s (484 k-points) on 16 vCPUs (AMD EPYC).", "r²SCAN single point (16 atoms, 512 k-points): 30 s on 16 vCPUs (AMD EPYC).", "Together these used 17 vCPU-minutes."]}}